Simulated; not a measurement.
{"film": "borophosphosilicate glass with three B and two P to 14 Si", "gas": "CH₄", "method": "Plane-wave PAW DFT in VASP 6.6.1, at Γ, in fixed periodic cells with one neutral molecule or atom of the gas. The learned potential PET-MAD-S 1.6, with D3, proposed the sites and paths, and chose the optimiser's steps. Any structure here was then relaxed on r²SCAN+rVV10's own forces, with a cutoff of 400 eV and VASP's standard PAW datasets for most non-metals. Those settings also gave the vibrations, and leave multiple bonds such as N₂'s about 1% too long. Energies are single points at those structures, with more accurate datasets and a cutoff of 600 eV, in r²SCAN+rVV10, rev-vdW-DF2, PBE0-D3(BJ) and r²SCAN. The last lacks long-range dispersion, and any of them may prefer another site or path than the first's. Spin is assumed to be absent. Energies have no zero-point or thermal term, unless they say so.", "cells": "The film is modelled by 5 periodic cells, with no surface, which were chosen from 12 for a low energy and a wide gap. Each was built from chosen groups, with no dangling bond, by Wooten, Winer and Weaire's bond switching on our own rough springs, at a chosen 2.18 g/cm³, so its chemistry is assumed, and a deposited film has more defects. The learned potential PET-MAD-S 1.6 then relaxed each, with or without a brief anneal, and kept whichever of 40 or more local disturbances lowered it, and r²SCAN+rVV10 relaxed it to zero stress. This case tried 5 of them, with their atoms relaxed again in VASP.", "check_against_measurements": "This case has no verdict of its own. r²SCAN+rVV10's medians, with zero-point energy, were compared with measurements by marks that were set beforehand. For He, Ne, H₂, O₂, Ar and N₂ in plain, melt-quenched amorphous SiO₂ they're 0.07 eV from silica glass's heats of solution on average, and five bind too strongly. That passes the mark of 0.1 eV, but is 64% of their mean size, so it shows little more than that they're small. SiO₂ of ordinary density that was built by bond switching does the same.", "known_errors": "These are in r²SCAN+rVV10, with percentages of the values' mean size. A case's cells scatter by 0.12 eV (33%) on average, as a standard deviation, so a median of five is itself rough. In cells of 22 films, nearly all of light elements, eight k-points, relaxing at the final settings, or single points in a second code (our DFT code) each moved the value by at most 0.006 eV (under 2%) on average, as did eight copies of the cell with one molecule, in the learned potential. A harder search from another seed found a site more than 0.05 eV lower in 1 of 30 cells, by 0.38 eV (57% of that one).", "film_alone": {"atoms_in_a_cell": {"Si": 28, "B": 6, "P": 4, "O": 75}, "density_g_per_cm3": 2.26, "median_gap_at_Γ_eV": {"r²SCAN+rVV10": 5.76, "rev-vdW-DF2": 5.02, "PBE0-D3(BJ)": 7.77, "r²SCAN": 5.89}}, "definitions": "A cell's energy of solution is that of moving one molecule or atom from the vacuum to the lowest site found in that cell, and is negative where it binds. The gas has to stay whole, with no new covalent bond, though it may bind to a metal's ion, and H₂O, NH₃, HF and H₂ to any cation. The potential relaxed it from dozens of starts in each cell, and r²SCAN+rVV10 from the lowest few of those. A real film also has rare sites that cells so small lack, which could hold the first of a gas more tightly. The gas's vibrations are harmonic, with the film held. One whose force constant is negative or under 0.05 eV/Å² is listed as soft, and is raised to that wherever it's used. The film's strain energy is that of its atoms as they stand, with the gas taken away, minus the relaxed film's. Two of the film's atoms count as bonded up to 0.33 Å beyond their covalent radii's sum, but not a metal to a metal, Si or Ge, nor two cations that only share an edge. A bond is listed as broken or made only if their distance also changes by more than 0.5 Å.", "cells_with_a_value": 5, "free_gas_in_r²SCAN+rVV10": {"bonds_Å": [1.09, 1.09, 1.09, 1.09], "wavenumbers_per_cm": [1320, 1320, 1320, 1560, 1560, 3020, 3140, 3140, 3150]}, "median_energy_of_solution_eV": {"r²SCAN+rVV10": -0.29, "rev-vdW-DF2": -0.23, "PBE0-D3(BJ)": -0.27, "r²SCAN": -0.04}, "methods_with_dispersion_agree": {"on_the_sign": true, "spread_eV": 0.06, "as_a_percent_of_r²SCAN+rVV10's": 21}, "r²SCAN+rVV10's_median_with_the_gas's_zero-point_energy_eV": -0.24, "by_cell": {"cell 1": {"energy_above_the_free_gas_eV": {"r²SCAN+rVV10": -0.23, "rev-vdW-DF2": -0.2, "PBE0-D3(BJ)": -0.21, "r²SCAN": 0.05}, "r²SCAN+rVV10": {"zero-point_energy_above_the_free_gas's_eV": 0.06, "gas's_wavenumbers_per_cm": [90, 140, 150, 160, 240, 270, 1300, 1310, 1320, 1530, 1540, 3020, 3130, 3150, 3160], "gas's_bonds_Å": [1.089, 1.09, 1.091, 1.092], "nearest_contacts_Å": "H···O 2.61, H···O 2.66, H···O 2.70, H···O 2.75, H···O 2.76, H···O 2.80", "gas's_Bader_charge": 0.0, "from_its_centre_to_the_untouched_film's_nearest_atom_Å": 2.88, "film's_largest_move_Å": "O 1.02", "film's_strain_energy_eV": 0.07, "part_of_that_which_stays_once_the_film_is_relaxed_without_the_gas_eV": 0.04, "film's_bonds_changed": "none", "gas's_atoms_from_its_centre_Å": "C 0.00 0.00 0.00; H 0.30 -0.14 -1.04; H -0.50 0.97 0.09; H 0.89 -0.01 0.63; H -0.68 -0.80 0.31", "film's_atoms_within_4_Å_of_that_centre": "O 1.85 -2.42 -0.41; O -2.04 -0.53 -2.43; O -0.77 1.01 2.96; O 2.13 2.26 0.94; O -3.24 0.13 -0.08; O 1.51 2.48 -1.50; O -0.37 -3.45 -0.03; O 1.80 0.65 3.04; O 0.36 -2.91 -2.26; P 1.97 3.18 -0.32; P 0.89 -3.53 -0.95; Si 0.41 0.26 3.77; O 3.66 -0.49 -0.97; Si -3.44 -0.34 -1.64; O -0.06 0.55 -3.83; P -3.60 0.11 1.45; O -3.06 -0.99 2.22"}}, "cell 2": {"energy_above_the_free_gas_eV": {"r²SCAN+rVV10": -0.29, "rev-vdW-DF2": -0.28, "PBE0-D3(BJ)": -0.29, "r²SCAN": -0.04}, "r²SCAN+rVV10": {"zero-point_energy_above_the_free_gas's_eV": 0.04, "gas's_wavenumbers_per_cm": ["soft", "soft", 120, 130, 160, 210, 1300, 1310, 1320, 1540, 1550, 3010, 3120, 3140, 3170], "gas's_bonds_Å": [1.088, 1.091, 1.093, 1.093], "nearest_contacts_Å": "H···O 2.40, H···O 2.69, H···O 2.71, H···B 2.77, H···O 2.97, H···O 2.98", "gas's_Bader_charge": 0.0, "from_its_centre_to_the_untouched_film's_nearest_atom_Å": 2.91, "film's_largest_move_Å": "O 0.16", "film's_strain_energy_eV": 0.02, "film's_bonds_changed": "none", "gas's_atoms_from_its_centre_Å": "C 0.00 0.00 0.00; H -1.08 0.02 0.14; H 0.49 0.50 0.84; H 0.25 0.51 -0.93; H 0.35 -1.03 -0.07", "film's_atoms_within_4_Å_of_that_centre": "O -0.22 -1.86 2.43; O 0.14 -0.83 -3.28; O 0.55 2.08 -2.72; O 3.12 -1.16 1.04; O -0.47 3.41 -0.66; O -2.15 0.50 -2.74; B 0.40 -1.21 3.43; B 1.88 2.20 -2.39; Si -1.36 -2.89 2.00; O -2.70 -2.04 1.69; O -0.77 -3.67 0.69; O -0.06 3.32 1.92; O 1.75 -1.04 3.33; O 2.07 -2.38 -2.44; Si -0.47 3.27 -2.25"}}, "cell 3": {"energy_above_the_free_gas_eV": {"r²SCAN+rVV10": -0.28, "rev-vdW-DF2": -0.22, "PBE0-D3(BJ)": -0.26, "r²SCAN": 0.0}, "r²SCAN+rVV10": {"zero-point_energy_above_the_free_gas's_eV": 0.06, "gas's_wavenumbers_per_cm": [80, 110, 150, 160, 200, 290, 1310, 1310, 1330, 1540, 1550, 3010, 3120, 3150, 3160], "gas's_bonds_Å": [1.09, 1.09, 1.09, 1.094], "nearest_contacts_Å": "H···O 2.52, H···O 2.57, H···O 2.64, H···O 2.72, H···O 2.73, H···P 2.84", "gas's_Bader_charge": 0.02, "from_its_centre_to_the_untouched_film's_nearest_atom_Å": 2.97, "film's_largest_move_Å": "O 0.13", "film's_strain_energy_eV": 0.02, "film's_bonds_changed": "none", "gas's_atoms_from_its_centre_Å": "C 0.00 0.00 0.00; H -0.25 1.06 0.10; H 0.35 -0.38 0.96; H 0.78 -0.11 -0.75; H -0.89 -0.56 -0.30", "film's_atoms_within_4_Å_of_that_centre": "O 1.63 -2.62 -0.14; O -2.09 0.44 2.25; O -1.93 2.02 -1.69; O 2.67 1.15 1.68; O 0.31 -2.63 -2.19; O 2.25 1.24 -2.29; O -1.64 2.86 1.27; P 1.80 -2.59 -1.70; O 0.64 2.59 2.50; Si -2.78 1.77 1.64; O 2.62 -1.50 -2.21; O -3.59 1.44 0.28; O 0.39 0.30 -3.89; O 2.08 -2.26 2.44; O 3.89 0.49 -0.22; B 3.79 0.59 1.14"}}, "cell 4": {"energy_above_the_free_gas_eV": {"r²SCAN+rVV10": -0.29, "rev-vdW-DF2": -0.23, "PBE0-D3(BJ)": -0.27, "r²SCAN": -0.04}, "r²SCAN+rVV10": {"zero-point_energy_above_the_free_gas's_eV": 0.05, "gas's_wavenumbers_per_cm": [80, 100, 140, 150, 210, 250, 1310, 1320, 1320, 1540, 1550, 3020, 3120, 3140, 3170], "gas's_bonds_Å": [1.088, 1.091, 1.092, 1.093], "nearest_contacts_Å": "H···O 2.55, H···O 2.60, H···O 2.66, H···O 2.68, H···O 2.71, H···O 2.85", "gas's_Bader_charge": 0.0, "from_its_centre_to_the_untouched_film's_nearest_atom_Å": 2.93, "film's_largest_move_Å": "O 0.11", "film's_strain_energy_eV": 0.01, "film's_bonds_changed": "none", "gas's_atoms_from_its_centre_Å": "C 0.00 0.00 0.00; H -0.94 0.44 -0.33; H 0.65 0.77 0.42; H 0.51 -0.47 -0.85; H -0.21 -0.74 0.77", "film's_atoms_within_4_Å_of_that_centre": "O 0.14 1.97 -2.30; O -1.03 1.67 2.62; O -0.96 -3.06 -0.71; O 1.82 -1.55 2.28; O -0.43 -0.86 3.30; B -1.59 2.64 1.84; O -2.45 1.56 -2.13; O 2.57 1.24 -2.21; O -3.05 -1.50 -1.32; P 1.65 2.37 -2.23; O -1.78 -2.71 1.69; Si -1.53 0.30 3.37; P -1.07 -3.56 0.74; O 1.72 3.34 -1.01; Si -2.13 -2.71 -1.81; O -2.81 2.44 1.24; Si -1.28 2.17 -3.07; O -2.90 -0.16 2.71"}}, "cell 5": {"energy_above_the_free_gas_eV": {"r²SCAN+rVV10": -0.32, "rev-vdW-DF2": -0.25, "PBE0-D3(BJ)": -0.29, "r²SCAN": -0.05}, "r²SCAN+rVV10": {"zero-point_energy_above_the_free_gas's_eV": 0.06, "gas's_wavenumbers_per_cm": [90, 120, 150, 190, 210, 260, 1310, 1310, 1330, 1540, 1550, 3010, 3110, 3140, 3170], "gas's_bonds_Å": [1.088, 1.091, 1.092, 1.095], "nearest_contacts_Å": "H···O 2.47, H···O 2.54, H···O 2.71, H···O 2.71, H···O 2.77, H···O 2.79", "gas's_Bader_charge": 0.02, "from_its_centre_to_the_untouched_film's_nearest_atom_Å": 3.03, "film's_largest_move_Å": "O 0.12", "film's_strain_energy_eV": 0.01, "film's_bonds_changed": "none", "gas's_atoms_from_its_centre_Å": "C 0.00 0.00 0.00; H -0.31 -0.72 0.76; H 0.90 0.53 0.33; H -0.80 0.72 -0.16; H 0.19 -0.53 -0.94", "film's_atoms_within_4_Å_of_that_centre": "O 1.79 1.72 -1.93; O 2.55 -1.96 0.60; O -2.40 -2.15 0.72; B 2.50 0.58 -2.10; O 3.19 0.03 -1.02; O -0.38 -1.02 3.21; O -3.37 -0.26 -0.48; O -2.11 -2.01 -1.85; O -2.28 0.68 2.53; O -0.33 3.19 -1.39; P -2.96 -1.77 -0.70; Si 0.50 2.46 -2.57; O 0.43 3.43 1.10; O -0.47 1.41 -3.31; Si 3.41 -1.56 -0.74; O 1.04 2.24 2.98"}}}, "run_times": ["r²SCAN+rVV10 relaxation and vibrations of the free gas, in VASP (5 atoms): 632 s on 16 vCPUs (Intel Xeon).", "single points in r²SCAN+rVV10, then rev-vdW-DF2, then r²SCAN, then PBE0-D3(BJ), in VASP, 18 runs (5 to 118 atoms): 166 to 2,111 s each on 16 vCPUs (AMD EPYC, Intel Xeon).", "r²SCAN+rVV10 relaxation of the film alone, in VASP, 12 runs (113 atoms): 188 to 1,598 s each on 16 vCPUs (AMD EPYC, Intel Xeon).", "the search for sites and paths with the learned potential PET-MAD-S 1.6, 5 runs (118 atoms): 3,928 to 10,481 s each on 16 vCPUs (AMD EPYC).", "r²SCAN+rVV10 relaxation of the gas at a site, in VASP, 17 runs (118 atoms): 165 to 475 s each on 16 vCPUs (AMD EPYC, Intel Xeon).", "r²SCAN+rVV10 search for the saddle at a top, in VASP, 27 runs (118 atoms): 317 to 2,436 s each on 16 vCPUs (AMD EPYC, Intel Xeon).", "r²SCAN+rVV10 relaxations from both sides of the highest top, in VASP, 5 runs (118 atoms): 1,395 to 2,339 s each on 16 vCPUs (AMD EPYC).", "single points in r²SCAN+rVV10, in VASP, 10 runs (113 atoms): 216 to 403 s each on 16 vCPUs (AMD EPYC, Intel Xeon).", "r²SCAN+rVV10 vibrations of the gas in the held film, in VASP, 10 runs (118 atoms): 1,360 to 2,270 s each on 16 vCPUs (AMD EPYC, Intel Xeon)."]}